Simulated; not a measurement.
{"formula": "CsNa2SbS4", "space_group": "I-42m", "property": "spin–orbit splittings at the band edges", "method": {"name": "r²SCAN with spin–orbit coupling", "program": "dft", "known_error": "In our tests on 11 semiconductors with no atom heavier than tellurium, r²SCAN's split-off energies were typically 5% under the measured ones (in Carrier and Wei, arXiv:cond-mat/0403409), while its gaps are usually too narrow, and its spin splittings have had only one test against measurement (Sakano et al., arXiv:1205.3005)."}, "notes": ["The bands, and so the gap, were made self-consistent with spin–orbit coupling, with no atom moved.", "Coordinates of k are in the reciprocal axes of the conventional cell.", "The remaining notes are on the crystal's structure and ground state.", "The gap in r²SCAN+rVV10 is typically 20 to 30% too narrow, by our tests."], "structure": {"cell": {"a": 7.313, "c": 8.759}, "sites": [["Cs", "2a", 0, 0, 0], ["Na", "4d", 0, 0.5, 0.25], ["Sb", "2b", 0, 0, 0.5], ["S", "8i", 0.1873, 0.1873, 0.3497]], "relaxed_in": "r²SCAN+rVV10", "starting_structure": "a calculated one from the Alexandria database"}, "values": {"r²SCAN_gap_without_the_coupling_eV": 2.79, "r²SCAN_gap_with_the_coupling_eV": 2.78, "valence_top_at": "near k = (0.04, 0.04, 1)", "conduction_bottom_at": "zone-boundary point k = (0, 0, 1)", "valence_spin_splitting_meV": 10, "valence_spin_splitting_coefficient_α_eV_Å": 0.12, "conduction_spin_splitting_meV": 0, "conduction_spin_splitting_coefficient_α_eV_Å": "under 0.05"}, "ground_state": {"method": "r²SCAN+rVV10", "program": "dft", "energy_above_hull_meV_per_atom": 3, "magnetic_order": "none"}, "notes_on_the_results": {"notes": ["Without the coupling, the valence edge at the zone-boundary point k = (0, 0, 1) has three levels within 8.7 meV. With it, the second pair of levels there lies 10 meV lower than the first, and the third 43 meV lower. The closest fit to one threefold level has a split-off energy of 38 meV. That doesn't count as a value, since unrelated levels can fit so small an energy by chance.", "Without the coupling, the conduction edge isn't a threefold level that lies clear of the other bands, so it gets no split-off energy.", "Spins at the valence edge: the band's two branches lie 10 meV apart. The edge lies 0.051 Å⁻¹ from the zone-boundary point k = (0, 0, 1), where time reversal makes them meet, and 3.1 meV higher than the band there. Near that point they part by 2αk, with a linear coefficient α of 0.12 eV Å across [0 0 1] and next to nothing along it. The spins turn the opposite way to k as k goes round the point, in Dresselhaus's pattern. Their component along any one axis makes up at most 50% of their squared length, with each direction of k weighted by its splitting squared. Rashba's pattern makes up 0% of the spins' squared length, with the same weights.", "Spins at the conduction edge: the band's two branches lie within 1 meV of each other. Near the zone-boundary point k = (0, 0, 1) they have no splitting that is linear in k, or one with a coefficient under 0.05 eV Å."]}, "run_times": {"this_property": ["r²SCAN single point, 2 runs (8 atoms): 7 s (75 k-points) and 11 s (192 k-points) on 4 vCPUs (Intel Xeon).", "r²SCAN single point with band energies, 3 runs (8 atoms, 75 k-points): from 7 s (bands at 3 k-points) to 18 s (bands at 34 k-points) on 4 vCPUs (Intel Xeon), summing to 40 s.", "r²SCAN+SOC single point with band energies (8 atoms, 75 k-points, with a search for the band edges over many further k-points): 17 s on 16 vCPUs (AMD EPYC).", "Together these used 8.4 vCPU-minutes."]}}